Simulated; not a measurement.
{"formula": "AgHg2InS4", "space_group": "I-42m", "property": "band gap under pressure", "method": {"name": "r²SCAN+rVV10, from cells of slightly less and more volume with the shape and atoms relaxed, at 0 K", "program": "dft", "known_error": "In our tests of r²SCAN on nine mostly stiff crystals without moments, the gap's dE/d ln V was on average 1.0 eV from the measured one and its dE/dP 7 meV per GPa, though a soft crystal's error per GPa can be many times that."}, "notes": ["The remaining notes are on the crystal's structure and ground state.", "The ground state's two gaps alone don't show whether spin–orbit coupling has inverted the bands.", "r²SCAN+rVV10 puts Cu's and Ag's filled d levels too high, so such a compound's gap is typically 0.6 to 1.1 eV too narrow, and can close."], "caution": "Some of these results are doubtful; see the notes after them.", "structure": {"cell": {"a": 5.883, "c": 11.514}, "sites": [["Ag", "2a", 0, 0, 0], ["Hg", "4d", 0, 0.5, 0.25], ["In", "2b", 0, 0, 0.5], ["S", "8i", 0.2457, 0.2457, 0.3789]], "relaxed_in": "r²SCAN+rVV10", "starting_structure": "a calculated one from the Alexandria database"}, "values": {"gap_slope_with_pressure_meV_per_GPa": 20.1, "gap_slope_with_log_volume_eV": -1.26, "least_direct_gap_slope_with_log_volume_eV": -1.26, "hydrostatic_bulk_modulus_GPa": 62.4}, "ground_state": {"method": "r²SCAN+rVV10", "program": "dft", "energy_above_hull_meV_per_atom": 23, "band_gap_eV": 0.22, "band_gap_with_spin_orbit_eV": 0.2, "magnetic_order": "none"}, "notes_on_the_results": {"notes": ["With 1% less and more volume (steps of 0.01 in ln V), and the shape and atoms relaxed, the pressure changes by +0.64 and −0.61 GPa, which is a bulk modulus of 62.4 GPa. Each 1% of volume changes a by 0.32% and c by 0.36%.", "The r²SCAN+rVV10 gap changes by +13 meV when squeezed and by −13 meV when stretched, so dE/d ln V is −1.26 eV and dE/dP is 20.1 meV per GPa.", "The gap stays direct, so the least direct gap has nearly the same slope.", "Spin–orbit coupling may invert the bands, and these values, which leave it out, could then be far off."]}, "run_times": {"this_property": ["r²SCAN+rVV10 relaxation in a fixed cell, 5 runs (8 atoms, 200 k-points): from 5 s (1 step) to 29 s (3 steps) on 16 vCPUs (AMD EPYC), summing to 81 s.", "r²SCAN+rVV10 single point with band energies, 3 runs (8 atoms, 147 k-points, bands at 70 k-points): 43 to 52 s each on 4 vCPUs (AMD EPYC), summing to 2.4 min.", "Together these used 31 vCPU-minutes."]}}